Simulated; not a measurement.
{"formula": "C6H4MoN6O8Zn2", "space_group": "I-42m", "property": "band gap under pressure", "method": {"name": "r²SCAN+rVV10, from cells of slightly less and more volume with the shape and atoms relaxed, at 0 K", "program": "dft", "known_error": "In our tests of r²SCAN on nine mostly stiff crystals without moments, the gap's dE/d ln V was on average 1.0 eV from the measured one and its dE/dP 7 meV per GPa, though a soft crystal's error per GPa can be many times that."}, "notes": ["The remaining notes are on the crystal's structure and ground state.", "The gap in r²SCAN+rVV10 is typically 20 to 30% too narrow, by our tests."], "caution": "The crystal's structure or ground state is in some doubt; see the notes after the results.", "values": {"gap_slope_with_pressure_meV_per_GPa": null, "gap_slope_with_log_volume_eV": null, "least_direct_gap_slope_with_log_volume_eV": null, "hydrostatic_bulk_modulus_GPa": null}, "structure": {"cell": {"a": 13.577, "c": 9.349}, "sites": [["Zn", "8f", 0.3052, 0, 0], ["Mo", "4d", 0, 0.5, 0.25], ["C", "8i", 0.1655, 0.1655, 0.0029], ["C", "16j", 0.1621, 0.2345, 0.7986], ["O", "16j", 0.0424, 0.4017, 0.1433], ["O", "16j", 0.0744, 0.1881, 0.2034], ["N", "8i", 0.141, 0.141, 0.1456], ["N", "16j", 0.1188, 0.2357, 0.9294], ["H", "16j", 0.1392, 0.2842, 0.7149]], "relaxed_in": "r²SCAN+rVV10", "starting_structure": "a measured one from the Crystallography Open Database"}, "ground_state": {"method": "r²SCAN+rVV10", "program": "dft", "energy_above_hull_meV_per_atom": 407, "band_gap_eV": 2.76, "magnetic_order": "none"}, "notes_on_the_results": {"notes": ["Under pressure the structure rearranges, with atoms moving by up to 0.19 Å, so the numbers that follow may be far off, and don't count as results. With 2% less and more volume (steps of 0.02 in ln V), and the shape and atoms relaxed, the pressure changes by +0.04 and −0.07 GPa, which is a bulk modulus of 2.6 GPa. Each 1% of volume changes a by 0.03% and c by 0.94%. The r²SCAN+rVV10 gap changes by +15 meV when squeezed and by −11 meV when stretched, so dE/d ln V is −0.65 eV and dE/dP is 244.7 meV per GPa. The gap stays direct, so the least direct gap has nearly the same slope.", "The remaining notes are on the crystal's structure and ground state.", "The crystal's relaxation moved far from the starting structure.", "Its volume ends 7% smaller and its cell's c ends 7% shorter than in the measured structure from which it began."]}, "run_times": {"this_property": ["r²SCAN+rVV10 relaxation in a fixed cell, 5 runs (54 atoms, 45 k-points): from 41 s (4 steps) to 1.8 min (8 steps) on 16 vCPUs (AMD EPYC), summing to 6.1 min.", "r²SCAN+rVV10 single point with band energies, 3 runs (54 atoms, 3×3×3 k-mesh): from 21 s (bands at 11 k-points) to 49 s (bands at 28 k-points) on 16 vCPUs (AMD EPYC), summing to 2.0 min.", "Together these used 2.1 vCPU-hours."]}}